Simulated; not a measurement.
{"formula": "Na6Be8O11", "space_group": "P-1", "property": "electric field gradients and quadrupole couplings", "method": {"name": "r²SCAN", "program": "dft", "known_error": "In our tests on 74 crystals, 83 quadrupole couplings of various elements lay typically 10% from the measured ones, and within 25% four times in five, though small ones can be far off."}, "notes": ["The gradients are for atoms at rest. Vzz is the tensor's principal value of largest size. A coupling is the size of eQVzz/h, for the isotope's tabulated quadrupole moment Q (Stone, IAEA, INDC(NDS)-0833, 2021). A site's number counts its element's sites in the structure's order.", "The remaining notes are on the crystal's structure and ground state.", "The gap in r²SCAN is typically 20 to 30% too narrow, by our tests."], "caution": "Some of these results are doubtful; see the notes after them.", "values": {"sites": {"Na1": {"Vzz_1e21_V_per_m2": -1.48, "asymmetry": 0.39, "Vzz_axis": "towards a neighbouring O", "isotope": "23Na", "quadrupole_coupling_size_MHz": 3.73, "highest_NQR_line_MHz": 1.91}, "Na2": {"Vzz_1e21_V_per_m2": 1.5, "asymmetry": 0.97, "Vzz_axis": "at 87° to its shortest bond (to O)", "isotope": "23Na", "quadrupole_coupling_size_MHz": 3.76, "highest_NQR_line_MHz": 2.16}, "Na3": {"Vzz_1e21_V_per_m2": -1.27, "asymmetry": 0.88, "Vzz_axis": "at 88° to its shortest bond (to O)", "isotope": "23Na", "quadrupole_coupling_size_MHz": 3.2, "highest_NQR_line_MHz": 1.8}, "Be1": {"Vzz_1e21_V_per_m2": 1.26, "asymmetry": 0.14, "isotope": "9Be", "quadrupole_coupling_size_MHz": 1.61, "highest_NQR_line_MHz": 0.805}, "Be2": {"Vzz_1e21_V_per_m2": 0.31, "asymmetry": 0.83, "isotope": "9Be", "quadrupole_coupling_size_MHz": 0.402, "highest_NQR_line_MHz": 0.223}, "Be3": {"Vzz_1e21_V_per_m2": 1.24, "asymmetry": 0.2, "isotope": "9Be", "quadrupole_coupling_size_MHz": 1.58, "highest_NQR_line_MHz": 0.798}, "Be4": {"Vzz_1e21_V_per_m2": 0.132, "asymmetry": 0.59, "isotope": "9Be", "quadrupole_coupling_size_MHz": 0.169, "highest_NQR_line_MHz": 0.089}, "O1": {"Vzz_1e21_V_per_m2": -4.53, "asymmetry": 0.14, "isotope": "17O", "quadrupole_coupling_size_MHz": 2.81, "highest_NQR_line_MHz": 0.838}, "O2": {"Vzz_1e21_V_per_m2": -2.66, "asymmetry": 0.6, "isotope": "17O", "quadrupole_coupling_size_MHz": 1.64, "highest_NQR_line_MHz": 0.465}, "O3": {"Vzz_1e21_V_per_m2": 1.77, "asymmetry": 0.33, "isotope": "17O", "quadrupole_coupling_size_MHz": 1.1, "highest_NQR_line_MHz": 0.322}, "O4": {"Vzz_1e21_V_per_m2": 1.44, "asymmetry": 0.97, "isotope": "17O", "quadrupole_coupling_size_MHz": 0.891, "highest_NQR_line_MHz": 0.237}, "O5": {"Vzz_1e21_V_per_m2": -1.85, "asymmetry": 0.68, "isotope": "17O", "quadrupole_coupling_size_MHz": 1.14, "highest_NQR_line_MHz": 0.319}, "O6": {"Vzz_1e21_V_per_m2": -2.9, "asymmetry": 0.34, "isotope": "17O", "quadrupole_coupling_size_MHz": 1.8, "highest_NQR_line_MHz": 0.527}}}, "structure": {"cell": {"a": 5.204, "b": 6.379, "c": 8.228, "alpha": 103.01, "beta": 94.43, "gamma": 103.22}, "sites": [["Na", "2i", 0.0337, 0.2584, 0.5812], ["Na", "2i", 0.1949, 0.7701, 0.7822], ["Na", "2i", 0.2208, 0.3866, 1.0003], ["Be", "2i", 0.1658, 0.9751, 0.1524], ["Be", "2i", 0.4447, 0.429, 0.3638], ["Be", "2i", 0.4642, 0.735, 0.2549], ["Be", "2i", 0.4763, 0.1364, 0.4493], ["O", "1a", 0, 0, 0], ["O", "2i", 0.2136, 0.7462, 0.149], ["O", "2i", 0.2589, 0.1723, 0.3115], ["O", "2i", 0.3311, 0.6124, 0.4914], ["O", "2i", 0.3633, 0.0501, 0.613], ["O", "2i", 0.4273, 0.4762, 0.7814]], "relaxed_in": "r²SCAN", "starting_structure": "a measured one from the Crystallography Open Database"}, "ground_state": {"method": "r²SCAN", "program": "dft", "energy_above_hull_meV_per_atom": 4, "magnetic_order": "none"}, "notes_on_the_results": {"notes": ["Where the asymmetry is near 1, Vzz's sign and axis say little."]}, "run_times": {"this_property": ["r²SCAN single point with electric field gradients (25 atoms, 144 k-points): 8 s on 16 vCPUs (AMD EPYC)."]}}